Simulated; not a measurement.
{"formula": "SrMgAgGe2", "space_group": "I-4m2", "property": "orbital make-up of the electronic states", "method": {"name": "r²SCAN, with Löwdin's projections of the states", "program": "our DFT code", "known_error": "In our tests on 61 crystals, our DFT code and VASP agreed within 0.05 eV on a centre and 1 point on a share nine times in ten, but another choice of orbitals often changes a share by 10 to 60% of itself, and typically moves a centre by 0.1 eV, or by 0.3 for an early metal's d and 0.7 for a metal's p."}, "notes": ["Our DFT code projects the states on free atoms' orbitals, made orthogonal by Löwdin's method, and our own script averages over energy, so counts and shares are approximate.", "A shell's centre is the mean energy of the middle 80% of its filled states, over all its element's atoms, and its marks are the means around their 10% and 90% points. Its count includes its share of the bonds, so a formally empty shell has one too.", "Energies are from the Fermi level, and states are counted down to −12 eV, or −17 for Ge 4s and Ge 4p. A shell may have gaps between its marks, so its centre is a mean and needn't be a level. Weight in a distant band can pull a mark far out, and the centre too.", "Densities of states are of both spins, and are converged to about 5%, except beside narrow peaks and in dips. Those at the Fermi level are averaged over about 0.1 eV, so beside a steep edge they take in its tail.", "The rest of the states lies in shells that aren't named, such as most elements' outer s, or in no orbital, as between the atoms. Most metals' empty p shells aren't projected on, so their neighbours' counts and shares take in part of that weight.", "The empty d shell of Sr is projected on for the shares, and not for the counts.", "The d shell of Sr is wide enough to take in part of the neighbours' states, so its weight at the Fermi level can be too high."], "structure": {"cell": {"a": 4.417, "c": 11.339}, "sites": [["Sr", "2a", 0, 0, 0], ["Mg", "2c", 0, 0.5, 0.25], ["Ag", "2d", 0, 0.5, 0.75], ["Ge", "4e", 0, 0, 0.3902]], "relaxed_in": "r²SCAN", "starting_structure": "a calculated one from the Open Quantum Materials Database"}, "values": {"filled_shells": {"Ag 4d": {"electrons_per_atom": 9.8, "centre_eV": -5.17, "lower_mark_eV": -5.6, "upper_mark_eV": -4.1}, "Ge 4s": {"electrons_per_atom": 1.6, "centre_eV": -8.66, "lower_mark_eV": -10.2, "upper_mark_eV": -3.7}, "Ge 4p": {"electrons_per_atom": 3.7, "centre_eV": -2.53, "lower_mark_eV": -5.8, "upper_mark_eV": -0.8}}, "states_at_the_fermi_level_per_eV_per_atom": 0.22, "mean_states_per_eV_per_atom_in_ranges_from_the_fermi_level": {"−1.5 to 0 eV": 0.39, "−0.3 to 0 eV": 0.24, "0 to 0.3 eV": 0.21, "0 to 1.5 eV": 0.28}, "shares_at_the_fermi_level_percent": {"Ge 4p": 64, "Sr 4d": 16, "Ag 4d": 5, "Ge 4s": 4, "the rest": 10}, "states_at_the_fermi_level_per_eV_per_atom_of_its_element": {"Sr 4d": 0.18, "Ag 4d": 0.057, "Ge 4s": 0.023, "Ge 4p": 0.35}}, "ground_state": {"method": "r²SCAN", "program": "our DFT code", "energy_above_hull_meV_per_atom": 0, "magnetic_order": "none"}, "notes_on_the_results": {"notes": ["Within 1.5 eV of the Fermi level the density of states, per eV and atom and averaged over about 0.1 eV, is highest (0.72) at −1.40 eV. Within 1.5 eV of the Fermi level it is lowest (0.18) at +0.50 eV."]}, "run_times": {"this_property": ["Our DFT code, r²SCAN single point with density of states, 2 runs (5 atoms, 9×9×9 k-mesh, 16×16×16 k-mesh for the density of states): 58 to 79 s each on 4 vCPUs (AMD EPYC).", "Of these, the runs added for the analysis of the shells (methods run: r²SCAN) used 3.9 vCPU-minutes.", "Of these, the runs added for the analysis of the Fermi level (methods run: r²SCAN) used 5.3 vCPU-minutes.", "A calculation may also rest on runs that weren't added for it."]}}